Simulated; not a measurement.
{"material": "amorphous Zn₇₀Sn₁₈In₁₂ oxide", "family": "amorphous oxide semiconductors", "design": {"base": "Zn", "second": "Sn", "second_percent": 18, "third": "In", "third_percent": 12, "fourth": null, "fourth_percent": 0}, "nominal_atomic_percent": {"In": 5.36, "O": 55.36, "Sn": 8.04, "Zn": 31.25}, "method": "One cell of this glass, which learned potentials quenched from the melt and DFT then relaxed. One cell's values scatter about the glass's. Springs kept the hot anions from pairing. So fast a quench leaves more disorder than a real glass has, and the composition may really crystallise or unmix. VASP then calculated the cells in r²SCAN+rVV10 at one k-point, without spin. A learned potential proposes how the ions follow a strain or a field, and directions in which it slides are pinned. That can leave one cell's modulus a fifth too high. The moduli are Voigt's averages, an upper bound. Neighbours are counted within 1.32 times the cation's usual distance to its three nearest anions, and their means are over the cations. The mean bond length averages each kind of bond's median. The formation energy is from the elements' crystals and molecules, with no correction. The electrons' responses are plain r²SCAN's. The spectrum is of independent electrons on a finer mesh, with the empty bands raised by HSE06's shift. Tauc's line is fitted where α is 30,000 to 200,000 per cm, and no gap is given where it ends well below the cells' lowest transitions. The index is at 633 nm, from ε∞ in a finite field, with that spectrum's dispersion.", "check_against_measurements": {"summary": "Against measurements on dense films and bulk glasses of oxides and oxynitrides, this method's mean error, and its root-mean-square error in a change, were: density 1% low and 5% (45 cases); Young's modulus 18% low and 21% (29 cases); index 1% high and 3% (34 cases); dielectric constant κ 3% low and 37% (76 cases); Tauc gap 13% low and 23% (31 cases, and 1 with no value). Over amorphous materials of all sorts, they were 1% high and 2% for 50 bond lengths, and 1% high and 13% for 53 coordination numbers. No formation energy or thermal conductivity was compared.", "properties": {"density": {"bar": "met", "least_change_taken_as_resolved": "12%"}, "Young's modulus": {"bar": "missed, with an error in a change of 21% (23% among films), against a bar of 11% and 64% for predicting no change", "least_change_taken_as_resolved": "26%"}, "refractive index": {"bar": "missed, with an error in a change of 4.1% among films, against a bar of 3.5% and 19% for predicting no change", "least_change_taken_as_resolved": "7%"}, "dielectric constant κ": {"bar": "missed, with an error in a change of 37% (45% among films), against a bar of 15% and 90% for predicting no change", "least_change_taken_as_resolved": "57%"}, "mean bond length": {"bar": "missed, with an error in a change of 2.7% among films, against a bar of 2% and 22% for predicting no change", "least_change_taken_as_resolved": "4%"}, "mean coordination number": {"bar": "missed, with an error in a change of 13% (15% among films), against a bar of 10% and 69% for predicting no change", "least_change_taken_as_resolved": "17%"}}}, "atoms_in_the_cell": {"In": 6, "O": 57, "Sn": 8, "Zn": 32}, "density_g_per_cm3": 6.152, "youngs_modulus_gpa": 113.638, "mean_coordination": 4.717, "mean_bond_length_angstrom": 2.04, "formation_energy_ev_per_atom": -1.641, "bulk_modulus_gpa": 117.261, "shear_modulus_gpa": 42.45, "failures": [], "structure_from_the_learned_potential": {"cubic_cell_side_angstrom": 10.8, "positions_angstrom": {"In": [[1.665, 3.717, 3.787], [10.668, 9.536, 2.571], [6.679, 8.94, 7.785], [1.279, 1.681, 8.625], [0.947, 6.442, 1.676], [1.139, 10.048, 6.133]], "O": [[6.731, 9.497, 9.747], [9.555, 10.599, 9.561], [7.401, 6.966, 8.114], [4.128, 4.432, 1.822], [1.899, 3.218, 7.131], [1.782, 10.663, 2.223], [8.042, 1.886, 9.3], [7.216, 5.305, 5.423], [6.626, 0.768, 7.343], [3.993, 1.443, 1.886], [0.654, 5.739, 10.48], [8.371, 5.067, 10.305], [4.591, 2.925, 7.351], [7.414, 10.73, 4.167], [6.46, 2.609, 3.824], [1.26, 5.493, 4.773], [9.7, 5.834, 2.588], [1.013, 7.787, 3.346], [10.506, 3.083, 4.216], [10.278, 10.248, 4.717], [8.49, 1.978, 5.986], [2.694, 8.103, 9.073], [9.61, 7.52, 5.707], [8.378, 7.742, 0.375], [1.808, 0.836, 4.963], [2.558, 8.545, 5.801], [4.023, 9.658, 0.221], [9.454, 0.06, 1.446], [4.692, 0.689, 5.279], [4.685, 0.9, 9.44], [6.632, 10.696, 1.476], [4.652, 5.997, 6.922], [8.594, 2.712, 1.562], [0.986, 4.217, 1.898], [4.286, 6.394, 3.991], [4.12, 9.591, 3.576], [10.69, 0.854, 7.132], [3.052, 7.031, 1.355], [1.992, 5.952, 7.38], [5.818, 2.979, 10.607], [4.624, 9.143, 7.551], [9.743, 4.852, 7.337], [5.41, 6.734, 0.015], [10.542, 2.741, 9.7], [2.566, 0.274, 7.496], [0.627, 8.485, 0.803], [8.481, 9.702, 6.967], [2.373, 2.557, 10.396], [3.359, 2.7, 4.22], [1.679, 10.725, 9.919], [6.473, 8.471, 5.524], [6.125, 7.913, 2.263], [7.144, 3.801, 7.887], [3.519, 4.974, 9.564], [8.861, 8.489, 3.174], [10.354, 7.738, 8.84], [6.805, 5.289, 2.143]], "Sn": [[3.21, 0.581, 3.564], [6.608, 1.323, 5.383], [3.498, 10.075, 9.057], [8.514, 9.086, 5.026], [8.796, 0.657, 7.871], [4.898, 6.281, 2.043], [3.408, 4.518, 7.669], [6.041, 2.253, 8.702]], "Zn": [[8.057, 7.013, 2.166], [2.557, 8.97, 1.322], [5.77, 8.724, 0.424], [3.582, 6.794, 10.212], [7.148, 6.607, 10.034], [9.698, 6.6, 10.406], [0.973, 3.854, 10.769], [6.444, 5.464, 7.397], [4.774, 3.019, 2.895], [10.328, 1.424, 5.093], [3.367, 7.513, 7.266], [3.249, 1.787, 6.251], [5.245, 0.733, 0.491], [4.473, 9.48, 5.564], [9.459, 1.498, 0.038], [5.749, 6.702, 5.171], [7.962, 1.0, 2.385], [8.414, 3.927, 6.254], [9.282, 6.865, 7.457], [7.07, 4.433, 3.786], [10.386, 6.629, 4.24], [3.974, 3.612, 0.073], [6.002, 9.669, 3.054], [0.652, 4.759, 6.493], [7.293, 3.93, 0.688], [8.989, 3.819, 8.969], [0.196, 9.343, 9.895], [8.288, 9.725, 0.136], [9.829, 3.881, 2.501], [2.51, 7.119, 4.418], [2.27, 0.998, 0.708], [1.183, 6.756, 8.905]]}}, "structure_relaxed_by_dft": {"cubic_cell_side_angstrom": 10.781, "positions_angstrom": {"In": [[1.67, 3.705, 3.767], [10.649, 9.526, 2.57], [6.668, 8.936, 7.771], [1.277, 1.669, 8.612], [0.942, 6.431, 1.676], [1.138, 10.026, 6.127]], "O": [[6.7, 9.503, 9.727], [9.528, 10.571, 9.56], [7.377, 6.963, 8.1], [4.101, 4.421, 1.827], [1.896, 3.201, 7.113], [1.77, 10.655, 2.228], [8.016, 1.871, 9.297], [7.224, 5.297, 5.411], [6.61, 0.745, 7.335], [4.001, 1.442, 1.885], [0.659, 5.739, 10.456], [8.361, 5.075, 10.294], [4.605, 2.919, 7.311], [7.4, 10.722, 4.166], [6.46, 2.609, 3.825], [1.265, 5.481, 4.753], [9.675, 5.828, 2.585], [1.006, 7.782, 3.347], [10.487, 3.088, 4.218], [10.262, 10.228, 4.711], [8.477, 1.971, 5.983], [2.69, 8.083, 9.053], [9.577, 7.502, 5.693], [8.357, 7.747, 0.37], [1.802, 0.828, 4.951], [2.562, 8.535, 5.79], [4.013, 9.648, 0.231], [9.45, 0.091, 1.47], [4.686, 0.672, 5.257], [4.659, 0.909, 9.42], [6.64, 10.681, 1.469], [4.653, 5.976, 6.887], [8.563, 2.719, 1.574], [0.978, 4.21, 1.888], [4.278, 6.38, 3.986], [4.105, 9.56, 3.546], [10.675, 0.852, 7.124], [3.036, 7.009, 1.356], [1.994, 5.939, 7.352], [5.808, 2.965, 10.599], [4.618, 9.121, 7.542], [9.731, 4.845, 7.329], [5.385, 6.71, 0.013], [10.513, 2.73, 9.679], [2.564, 0.264, 7.479], [0.618, 8.466, 0.811], [8.474, 9.681, 6.954], [2.364, 2.544, 10.371], [3.36, 2.698, 4.224], [1.668, 10.698, 9.895], [6.455, 8.466, 5.508], [6.107, 7.898, 2.257], [7.135, 3.79, 7.881], [3.525, 4.945, 9.531], [8.831, 8.489, 3.155], [10.337, 7.734, 8.807], [6.781, 5.282, 2.138]], "Sn": [[3.212, 0.578, 3.556], [6.591, 1.327, 5.384], [3.494, 10.051, 9.042], [8.497, 9.076, 5.013], [8.787, 0.651, 7.869], [4.881, 6.268, 2.041], [3.408, 4.504, 7.631], [6.031, 2.24, 8.688]], "Zn": [[8.034, 7.003, 2.157], [2.56, 8.955, 1.346], [5.751, 8.707, 0.418], [3.554, 6.763, 10.192], [7.127, 6.607, 10.018], [9.686, 6.608, 10.388], [0.971, 3.854, 10.735], [6.439, 5.451, 7.384], [4.779, 3.022, 2.898], [10.319, 1.421, 5.082], [3.375, 7.496, 7.249], [3.246, 1.776, 6.238], [5.248, 0.738, 0.487], [4.471, 9.451, 5.546], [9.442, 1.503, 0.056], [5.75, 6.686, 5.153], [7.952, 1.017, 2.416], [8.416, 3.912, 6.243], [9.256, 6.853, 7.443], [7.109, 4.422, 3.768], [10.372, 6.604, 4.244], [3.961, 3.593, 0.08], [6.0, 9.65, 3.048], [0.65, 4.737, 6.472], [7.268, 3.939, 0.689], [8.968, 3.819, 8.962], [0.191, 9.319, 9.881], [8.252, 9.731, 0.168], [9.806, 3.876, 2.494], [2.509, 7.113, 4.409], [2.266, 0.986, 0.705], [1.182, 6.746, 8.872]]}}, "run_times": ["melt and quench on the learned potential PET-MAD-S 1.6 (with VASP's single points, to correct its pressure), 6 runs (101 to 103 atoms): 2,434 to 5,133 s each on 16 vCPUs (AMD EPYC).", "r²SCAN+rVV10 relaxation in VASP, 6 runs (101 to 103 atoms): 752 to 4,047 s each on 16 vCPUs (AMD EPYC, Intel Xeon).", "r²SCAN response to a field in VASP, 4 runs (101 to 103 atoms): 1,685 to 4,205 s each on 16 vCPUs (AMD EPYC, Intel Xeon).", "r²SCAN+rVV10 force constants in VASP, 4 runs (101 to 103 atoms): 1,399 to 1,534 s each on 16 vCPUs (AMD EPYC, Intel Xeon).", "r²SCAN+rVV10 elastic constants in VASP, 6 runs (101 to 103 atoms): 1,929 to 5,848 s each on 16 vCPUs (AMD EPYC, Intel Xeon).", "HSE06 levels in VASP, 4 runs (101 to 103 atoms): 235 to 461 s each on 16 vCPUs (AMD EPYC).", "r²SCAN optical spectrum in VASP, 4 runs (101 to 103 atoms): 1,387 to 2,491 s each on 16 vCPUs (AMD EPYC, Intel Xeon)."]}